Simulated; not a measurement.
{"formula": "Th2ScNi2", "space_group": "P4/mbm", "property": "relaxed structure and formation energy", "method": {"name": "r²SCAN", "program": "our DFT code", "known_error": "On alloys and other crystals with few anions or none in our tests, it missed measured formation enthalpies by 0.05 eV per atom and volumes by 1.5% on average. Its competing phases and elements may have used any of our builds. Put on one zero, their energies agreed within 0.13 meV per atom in nine of ten, but about one magnetic run in fifty ended in another state."}, "notes": ["A learned potential took the relaxation's first steps, and DFT finished it. No distortion of lower symmetry was looked for, except any that an order of spins or orbitals brings, so the crystal may be unstable against one.", "The values with spin–orbit coupling rest on a further run, with no atom moved. All the others leave it out. In our tests on ThN and ThTe, the coupling raised the formation energy by 0.01 eV per atom in our DFT code, but by 0.06 and 0.03 in VASP.", "The hull is built from a list of measured and predicted phases of these elements, in the same method. Most of those were relaxed by a learned potential and then loosely by DFT, which in a few left the potential's cell as it was.", "In our tests the cohesive energies of 22 transition metals missed by 0.4 eV per atom on average, and a compound carries its elements' errors in proportion.", "In our tests the cohesive energies of Th to Cm missed by up to 1 eV per atom.", "The states at the Fermi level are averaged over about 0.1 eV.", "The formation energy is relative to fcc Th, hcp Sc (ferromagnetic in r²SCAN, unlike the real metal; the moments lower that metal by about 40 meV per Sc atom) and ferromagnetic fcc Ni.", "Our list of phases has no other structure of this formula, so none was compared.", "Thorium has no stable isotope, so this crystal is radioactive."], "structure": {"cell": {"a": 7.602, "c": 3.716}, "sites": [["Th", "4g", 0.1739, 0.6739, 0], ["Sc", "2b", 0, 0, 0.5], ["Ni", "4h", 0.3748, 0.8748, 0.5]], "relaxed_in": "r²SCAN", "before_relaxation": {"source": "a calculated one from the Open Quantum Materials Database", "space_group": "P4/mbm", "cell": {"a": 7.553, "c": 3.729}, "sites": [["Th", "4g", 0.1745, 0.6745, 0], ["Sc", "2b", 0, 0, 0.5], ["Ni", "4h", 0.3747, 0.8747, 0.5]]}}, "values": {"formation_energy_eV_per_atom": -0.36, "energy_above_hull_meV_per_atom": 0, "cohesive_energy_eV_per_atom": 5.4, "band_gap_eV": 0.0, "states_at_fermi_level_per_eV_per_atom": 0.8, "unenhanced_sommerfeld_coefficient_mJ_per_K2_per_mol_of_atoms": 1.89, "density_g_per_cm3": 9.69, "volume_Å3_per_atom": 21.47, "magnetic_order": "none", "formation_energy_with_spin_orbit_eV_per_atom": -0.39, "band_gap_with_spin_orbit_eV": 0.0, "states_at_fermi_level_with_spin_orbit_per_eV_per_atom": 0.84, "dimensions_of_bonding": 3, "is_polar": false, "nearest_neighbours_Å": {"Ni–Ni": 2.69, "Th–Ni": 2.85, "Sc–Ni": 3.0}, "neighbours": {"Th": "6 Ni (2 at 2.85 and 4 at 2.96 Å), 4 Sc at 3.37 Å and 3 Th (2 at 3.72 and 1 at 3.74 Å)", "Sc": "4 Ni at 3.00 Å, 8 Th at 3.37 Å and 2 Sc at 3.72 Å", "Ni": "1 Ni at 2.69 Å, 6 Th (2 at 2.85 and 4 at 2.96 Å) and 2 Sc at 3.00 Å"}, "lowest_mixture_of_other_formulas": [{"formula": "Th7Ni3", "space_group": "P6_3mc", "share_of_atoms": 0.5, "formation_energy_eV_per_atom": -0.258, "structure_is_from": "the Materials Project"}, {"formula": "ScNi", "space_group": "Pm-3m", "share_of_atoms": 0.3, "formation_energy_eV_per_atom": -0.466, "structure_is_from": "the Materials Project"}, {"formula": "ThScNi2", "space_group": "Amm2", "share_of_atoms": 0.2, "formation_energy_eV_per_atom": -0.427, "structure_is_from": "Alexandria"}], "energy_above_that_mixture_meV_per_atom": -6}, "notes_on_the_results": {"notes": ["The relaxed crystal is itself among the listed phases, one from OQMD.", "No lower state came from starting with parallel or opposed spins."]}, "run_times": {"relaxation_and_ground_state": ["The learned potential PET-OMat, first guess at the structure, which DFT may not use (10 atoms): 8 s on 4 vCPUs (AMD EPYC).", "Our DFT code, r²SCAN single point, 9 runs (10 atoms): from 11 s (160 k-points, light settings) to 29 s (400 k-points) on 4 vCPUs (Intel Xeon), summing to 2.8 min.", "Our DFT code, r²SCAN single point, 7 runs (spin-polarised, light settings): from 10 s to 35 s (both of those: 20 atoms, 96 k-points) on 16 vCPUs, summing to 2.6 min.", "Our DFT code, r²SCAN relaxation (10 atoms, 180 k-points, 4 steps): 10 s on 16 vCPUs (Intel Xeon).", "Our DFT code, r²SCAN single point with band energies (10 atoms, 275 k-points, bands at 128 k-points): 12 s on 16 vCPUs (Intel Xeon).", "Our DFT code, r²SCAN single point with density of states (10 atoms, 108 k-points, 864-point k-mesh for the density of states): 28 s on 4 vCPUs (Intel Xeon).", "Our DFT code, r²SCAN+SOC single point with density of states (10 atoms, 108 k-points, 864-point k-mesh for the density of states): 22 s on 16 vCPUs (Intel Xeon).", "Together these used 66 vCPU-minutes."]}}